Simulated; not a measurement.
{"formula": "MgCdCo2F8", "space_group": "Cmmm", "property": "refractive index and optical absorption", "method": {"name": "r²SCAN+U by independent particles, moved to HSE06's gap, without excitons, local fields, phonons or spin–orbit coupling", "program": "dft", "known_error": "We have no test on magnets, and in our tests on 54 other crystals with direct gaps over 1.2 eV, it missed the refractive index measured below the gap by 3% on average."}, "notes": ["In a magnet one shift for all transitions is crude, and those within an ion's own shell, which colour many such crystals, are missing.", "The onsets share the error of HSE06's gap. In our tests on 44 magnetic insulators of 3d metals, HSE06 missed the measured gap, mostly an edge of absorption, by 0.7 eV on average, and was usually too wide.", "The remaining notes are on the crystal's structure and ground state.", "In our tests on five chlorides and bromides, the gap in r²SCAN with a U was up to 1.5 eV too narrow. We have tested no fluoride, whose gap may be several eV too narrow.", "r²SCAN+U can choose the wrong magnetic order, or give one to a crystal that really has none."], "values": {"refractive_index_at_long_wavelengths": 1.51, "electronic_permittivity": 2.28, "refractive_index_at_589_nm": 1.52, "refractive_index_at_589_nm_by_polarisation": {"along a": 1.51, "along b": 1.51, "along c": 1.54}, "birefringence_at_long_wavelengths": 0.026, "birefringence_at_589_nm": 0.027, "abbe_number": 69, "onset_of_direct_absorption_at_1_per_μm_eV": 5.84, "onset_above_band_gap_eV": 1.35, "onset_of_direct_absorption_at_10_per_μm_eV": 7.03, "direct_absorption_at_589_nm_per_μm": 0, "efficiency_of_an_ideal_solar_cell_0.5_μm_thick_by_direct_absorption_percent": 0.0}, "structure": {"cell": {"a": 6.711, "b": 6.788, "c": 6.491}, "sites": [["Mg", "2a", 0, 0, 0], ["Cd", "2d", 0, 0, 0.5], ["Co", "4l", 0, 0.5, 0.2405], ["F", "4i", 0, 0.2992, 0], ["F", "4j", 0, 0.3203, 0.5], ["F", "8o", 0.2002, 0, 0.2261]], "relaxed_in": "r²SCAN+U (U = 2.3 eV on Co)", "starting_structure": "a calculated one from the Alexandria database"}, "ground_state": {"method": "r²SCAN+U", "program": "dft", "energy_above_hull_meV_per_atom": 26, "magnetic_order": "antiferromagnetic"}, "notes_on_the_results": {"notes": ["Every transition is moved up by 0.92 eV, which makes the least direct gap 4.54 eV, as in HSE06. The band gap in HSE06 is 4.50 eV, and without phonons nothing is absorbed between the two.", "The transition across r²SCAN+U's least direct gap is weak: its Kane energy 2|p|²/m is 0.02 eV, as a mean over polarisations (0.05 along a, 0.00 along b and 0.00 along c). The first transition at that point whose mean Kane energy is 1 eV or more lies 2.61 eV higher.", "Direct absorption that is under 1 per μm, but can still matter in a thick piece, begins at the least direct gap of 4.54 eV.", "Some polarisation reaches 1 per μm at 5.78 eV, and at 6.09 eV all of them do, a spread of 0.32 eV. By axis, it is first reached at 5.78 eV along a, 6.09 eV along b and 5.82 eV along c.", "Up to 12 eV, the mean ε₂, smoothed by 0.1 eV, has peaks of 1.1 at 7.9 eV and 1.6 at 10.1 eV."]}, "run_times": {"this_property": ["HSE06 single point with band energies (24 atoms, 16 k-points, bands at 1 k-point, spin-polarised): 62 s on 16 vCPUs (Intel Xeon).", "r²SCAN+U single point with independent-particle optics (24 atoms, 128 k-points, 207 bands, k·p interpolation between the k-points, spin-polarised): 76 s on 16 vCPUs (AMD EPYC).", "r²SCAN+U single point with independent-particle optics (24 atoms, 128 k-points, 1 k-point for the optics, 60 empty bands, spin-polarised): 36 s on 16 vCPUs (AMD EPYC).", "Together these used 46 vCPU-minutes."]}}